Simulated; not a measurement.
{"formula": "MnSO4·5H2O", "space_group": "P-1", "property": "infrared spectrum", "method": {"name": "r²SCAN+U+rVV10 (U = 1.7 eV on Mn), from the harmonic vibrations at Γ and the Born charges, with those charges from Berry phases, and with the electronic permittivity in HSE06", "program": "dft", "known_error": "In our tests of r²SCAN on 200 measured infrared and Raman lines of 41 crystals, half of the frequencies were within 1.6% and nine in ten within 7%, soft ones worst, but no intensity was compared with a measurement; none of those tests was on a magnet."}, "notes": ["In our tests HSE06's electronic permittivity was 5% below the measured one in MnO, and 7 to 25% below PBEsol+U's in four oxides.", "By symmetry, the optical modes are 60Ag, seen in Raman spectra alone; and 63Au, seen in infrared spectra alone.", "Only a few kinds of bond are examined in naming a mode's motion, so it may also stretch others.", "The lines are at their harmonic, transverse frequencies. Stability away from Γ wasn't calculated. Intensities are areas, averaged over directions and for a mole of the formula as it's written. A relative one has the largest as 100, and is null where symmetry forbids the line. Only the main shares of the kinetic energy are given.", "Harmonic stretches of bonds to H lie several per cent above the real ones.", "The remaining notes are on the crystal's structure and ground state.", "In our tests on oxides of divalent Mn or Ni, the gap in r²SCAN with a U was mostly too narrow, by up to 1.8 eV.", "r²SCAN+U+rVV10 can choose the wrong magnetic order, or give one to a crystal that really has none."], "caution": "The crystal's structure or ground state is in some doubt; see the notes after the results.", "values": {"infrared_active_lines": 63, "strongest_line_cm-1": 3452, "its_intensity_km_per_mol": 2436, "total_intensity_km_per_mol": 18950, "highest_polar_longitudinal_frequency_cm-1": 3713, "lines": [{"frequency_cm-1": 62, "symmetry": "Au", "relative_intensity": 0, "raman_active": false, "kinetic_energy": "O 67%, Mn 28%"}, {"frequency_cm-1": 64, "symmetry": "Ag", "relative_intensity": null, "raman_active": true, "kinetic_energy": "O 81%"}, {"frequency_cm-1": 74, "symmetry": "Au", "relative_intensity": 2, "raman_active": false, "kinetic_energy": "O 64%, Mn 27%", "motion": "shifts H₂O groups"}, {"frequency_cm-1": 90, "symmetry": "Ag", "relative_intensity": null, "raman_active": true, "kinetic_energy": "O 79%, S 17%"}, {"frequency_cm-1": 94, "symmetry": "Ag", "relative_intensity": null, "raman_active": true, "kinetic_energy": "O 82%"}, {"frequency_cm-1": 94, "symmetry": "Au", "relative_intensity": 0, "raman_active": false, "kinetic_energy": "O 83%", "motion": "shifts H₂O groups"}, {"frequency_cm-1": 97, "symmetry": "Au", "relative_intensity": 0, "raman_active": false, "kinetic_energy": "O 51%, Mn 43%"}, {"frequency_cm-1": 107, "symmetry": "Ag", "relative_intensity": null, "raman_active": true, "kinetic_energy": "O 87%", "motion": "shifts H₂O groups"}, {"frequency_cm-1": 112, "symmetry": "Au", "relative_intensity": 0, "raman_active": false, "kinetic_energy": "O 87%"}, {"frequency_cm-1": 113, "symmetry": "Ag", "relative_intensity": null, "raman_active": true, "kinetic_energy": "O 89%", "motion": "shifts H₂O groups"}, {"frequency_cm-1": 125, "symmetry": "Au", "relative_intensity": 0, "raman_active": false, "kinetic_energy": "O 59%, Mn 35%"}, {"frequency_cm-1": 132, "symmetry": "Ag", "relative_intensity": null, "raman_active": true, "kinetic_energy": "O 92%", "motion": "shifts H₂O groups"}, {"frequency_cm-1": 133, "symmetry": "Au", "relative_intensity": 0, "raman_active": false, "kinetic_energy": "O 59%, Mn 29%"}, {"frequency_cm-1": 139, "symmetry": "Au", "relative_intensity": 0, "raman_active": false, "kinetic_energy": "O 67%, Mn 25%"}, {"frequency_cm-1": 141, "symmetry": "Ag", "relative_intensity": null, "raman_active": true, "kinetic_energy": "O 82%"}, {"frequency_cm-1": 142, "symmetry": "Au", "relative_intensity": 2, "raman_active": false, "kinetic_energy": "O 57%, Mn 38%"}, {"frequency_cm-1": 144, "symmetry": "Ag", "relative_intensity": null, "raman_active": true, "kinetic_energy": "O 90%"}, {"frequency_cm-1": 146, "symmetry": "Au", "relative_intensity": 0, "raman_active": false, "kinetic_energy": "O 55%, Mn 38%"}, {"frequency_cm-1": 154, "symmetry": "Au", "relative_intensity": 0, "raman_active": false, "kinetic_energy": "O 80%"}, {"frequency_cm-1": 159, "symmetry": "Ag", "relative_intensity": null, "raman_active": true, "kinetic_energy": "O 91%"}, {"frequency_cm-1": 168, "symmetry": "Ag", "relative_intensity": null, "raman_active": true, "kinetic_energy": "O 93%", "motion": "shifts H₂O groups"}, {"frequency_cm-1": 170, "symmetry": "Ag", "relative_intensity": null, "raman_active": true, "kinetic_energy": "O 89%", "motion": "shifts H₂O groups"}, {"frequency_cm-1": 173, "symmetry": "Au", "relative_intensity": 2, "raman_active": false, "kinetic_energy": "O 55%, Mn 38%"}, {"frequency_cm-1": 175, "symmetry": "Au", "relative_intensity": 0, "raman_active": false, "kinetic_energy": "O 73%, Mn 19%"}, {"frequency_cm-1": 184, "symmetry": "Au", "relative_intensity": 3, "raman_active": false, "kinetic_energy": "O 77%", "motion": "shifts H₂O groups"}, {"frequency_cm-1": 185, "symmetry": "Ag", "relative_intensity": null, "raman_active": true, "kinetic_energy": "O 88%"}, {"frequency_cm-1": 197, "symmetry": "Au", "relative_intensity": 2, "raman_active": false, "kinetic_energy": "O 75%", "motion": "shifts H₂O groups"}, {"frequency_cm-1": 202, "symmetry": "Ag", "relative_intensity": null, "raman_active": true, "kinetic_energy": "O 86%", "motion": "shifts H₂O groups"}, {"frequency_cm-1": 216, "symmetry": "Ag", "relative_intensity": null, "raman_active": true, "kinetic_energy": "O 88%", "motion": "shifts H₂O groups"}, {"frequency_cm-1": 218, "symmetry": "Au", "relative_intensity": 5, "raman_active": false, "kinetic_energy": "O 60%, Mn 34%"}, {"frequency_cm-1": 223, "symmetry": "Au", "relative_intensity": 4, "raman_active": false, "kinetic_energy": "O 79%", "motion": "shifts H₂O groups"}, {"frequency_cm-1": 236, "symmetry": "Ag", "relative_intensity": null, "raman_active": true, "kinetic_energy": "O 88%", "motion": "shifts H₂O groups"}, {"frequency_cm-1": 241, "symmetry": "Au", "relative_intensity": 0, "raman_active": false, "kinetic_energy": "O 85%", "motion": "shifts H₂O groups"}, {"frequency_cm-1": 241, "symmetry": "Ag", "relative_intensity": null, "raman_active": true, "kinetic_energy": "O 87%", "motion": "shifts H₂O groups"}, {"frequency_cm-1": 244, "symmetry": "Au", "relative_intensity": 4, "raman_active": false, "kinetic_energy": "O 81%", "motion": "shifts H₂O groups"}, {"frequency_cm-1": 267, "symmetry": "Ag", "relative_intensity": null, "raman_active": true, "kinetic_energy": "O 87%", "motion": "shifts H₂O groups"}, {"frequency_cm-1": 271, "symmetry": "Au", "relative_intensity": 0, "raman_active": false, "kinetic_energy": "O 84%", "motion": "shifts H₂O groups"}, {"frequency_cm-1": 321, "symmetry": "Ag", "relative_intensity": null, "raman_active": true, "kinetic_energy": "O 88%", "motion": "shifts H₂O groups"}, {"frequency_cm-1": 341, "symmetry": "Ag", "relative_intensity": null, "raman_active": true, "kinetic_energy": "O 89%", "motion": "shifts H₂O groups"}, {"frequency_cm-1": 367, "symmetry": "Ag", "relative_intensity": null, "raman_active": true, "kinetic_energy": "O 89%", "motion": "shifts H₂O groups"}, {"frequency_cm-1": 375, "symmetry": "Au", "relative_intensity": 0, "raman_active": false, "kinetic_energy": "O 65%, Mn 24%", "motion": "shifts H₂O groups"}, {"frequency_cm-1": 379, "symmetry": "Au", "relative_intensity": 3, "raman_active": false, "kinetic_energy": "O 66%, Mn 25%", "motion": "shifts H₂O groups"}, {"frequency_cm-1": 389, "symmetry": "Ag", "relative_intensity": null, "raman_active": true, "kinetic_energy": "O 88%", "motion": "shifts H₂O groups"}, {"frequency_cm-1": 397, "symmetry": "Au", "relative_intensity": 5, "raman_active": false, "kinetic_energy": "O 66%, Mn 23%", "motion": "shifts H₂O groups"}, {"frequency_cm-1": 417, "symmetry": "Au", "relative_intensity": 0, "raman_active": false, "kinetic_energy": "O 67%, Mn 23%", "motion": "shifts H₂O groups"}, {"frequency_cm-1": 429, "symmetry": "Ag", "relative_intensity": null, "raman_active": true, "kinetic_energy": "H 60%, O 40%", "motion": "turns H₂O groups"}, {"frequency_cm-1": 432, "symmetry": "Au", "relative_intensity": 0, "raman_active": false, "kinetic_energy": "O 83%, H 16%", "motion": "bends SO₄ groups"}, {"frequency_cm-1": 445, "symmetry": "Ag", "relative_intensity": null, "raman_active": true, "kinetic_energy": "O 64%, H 35%", "motion": "bends SO₄ groups"}, {"frequency_cm-1": 451, "symmetry": "Au", "relative_intensity": 8, "raman_active": false, "kinetic_energy": "H 68%, O 31%", "motion": "turns H₂O groups"}, {"frequency_cm-1": 457, "symmetry": "Au", "relative_intensity": 5, "raman_active": false, "kinetic_energy": "O 53%, H 44%"}, {"frequency_cm-1": 458, "symmetry": "Ag", "relative_intensity": null, "raman_active": true, "kinetic_energy": "O 85%", "motion": "bends SO₄ groups"}, {"frequency_cm-1": 472, "symmetry": "Au", "relative_intensity": 6, "raman_active": false, "kinetic_energy": "H 73%, O 26%", "motion": "turns H₂O groups"}, {"frequency_cm-1": 482, "symmetry": "Ag", "relative_intensity": null, "raman_active": true, "kinetic_energy": "H 88%", "motion": "turns H₂O groups"}, {"frequency_cm-1": 490, "symmetry": "Au", "relative_intensity": 9, "raman_active": false, "kinetic_energy": "H 82%, O 17%", "motion": "turns H₂O groups"}, {"frequency_cm-1": 501, "symmetry": "Ag", "relative_intensity": null, "raman_active": true, "kinetic_energy": "H 84%", "motion": "turns H₂O groups"}, {"frequency_cm-1": 532, "symmetry": "Au", "relative_intensity": 16, "raman_active": false, "kinetic_energy": "H 85%", "motion": "turns H₂O groups"}, {"frequency_cm-1": 550, "symmetry": "Au", "relative_intensity": 3, "raman_active": false, "kinetic_energy": "H 80%, O 16%", "motion": "turns H₂O groups"}, {"frequency_cm-1": 555, "symmetry": "Ag", "relative_intensity": null, "raman_active": true, "kinetic_energy": "H 79%, O 17%", "motion": "turns H₂O groups"}, {"frequency_cm-1": 575, "symmetry": "Au", "relative_intensity": 16, "raman_active": false, "kinetic_energy": "H 70%, O 22%", "motion": "turns H₂O groups"}, {"frequency_cm-1": 583, "symmetry": "Ag", "relative_intensity": null, "raman_active": true, "kinetic_energy": "H 45%, O 43%"}, {"frequency_cm-1": 596, "symmetry": "Au", "relative_intensity": 2, "raman_active": false, "kinetic_energy": "O 57%, H 27%, S 16%", "motion": "bends SO₄ groups"}, {"frequency_cm-1": 602, "symmetry": "Ag", "relative_intensity": null, "raman_active": true, "kinetic_energy": "H 53%, O 36%", "motion": "turns H₂O groups"}, {"frequency_cm-1": 605, "symmetry": "Ag", "relative_intensity": null, "raman_active": true, "kinetic_energy": "O 61%, H 21%, S 18%", "motion": "bends SO₄ groups"}, {"frequency_cm-1": 611, "symmetry": "Au", "relative_intensity": 9, "raman_active": false, "kinetic_energy": "O 67%, S 18%", "motion": "bends SO₄ groups"}, {"frequency_cm-1": 617, "symmetry": "Au", "relative_intensity": 1, "raman_active": false, "kinetic_energy": "H 86%", "motion": "turns H₂O groups"}, {"frequency_cm-1": 620, "symmetry": "Ag", "relative_intensity": null, "raman_active": true, "kinetic_energy": "H 81%", "motion": "turns H₂O groups"}, {"frequency_cm-1": 626, "symmetry": "Ag", "relative_intensity": null, "raman_active": true, "kinetic_energy": "O 44%, H 44%"}, {"frequency_cm-1": 629, "symmetry": "Au", "relative_intensity": 0, "raman_active": false, "kinetic_energy": "O 45%, H 43%"}, {"frequency_cm-1": 643, "symmetry": "Au", "relative_intensity": 0, "raman_active": false, "kinetic_energy": "H 74%, O 20%", "motion": "turns H₂O groups"}, {"frequency_cm-1": 651, "symmetry": "Ag", "relative_intensity": null, "raman_active": true, "kinetic_energy": "H 94%", "motion": "turns H₂O groups"}, {"frequency_cm-1": 672, "symmetry": "Ag", "relative_intensity": null, "raman_active": true, "kinetic_energy": "H 82%, O 17%", "motion": "turns H₂O groups"}, {"frequency_cm-1": 677, "symmetry": "Au", "relative_intensity": 15, "raman_active": false, "kinetic_energy": "H 91%", "motion": "turns H₂O groups"}, {"frequency_cm-1": 695, "symmetry": "Au", "relative_intensity": 12, "raman_active": false, "kinetic_energy": "H 87%", "motion": "turns H₂O groups"}, {"frequency_cm-1": 699, "symmetry": "Ag", "relative_intensity": null, "raman_active": true, "kinetic_energy": "H 90%", "motion": "turns H₂O groups"}, {"frequency_cm-1": 705, "symmetry": "Ag", "relative_intensity": null, "raman_active": true, "kinetic_energy": "H 88%", "motion": "turns H₂O groups"}, {"frequency_cm-1": 720, "symmetry": "Au", "relative_intensity": 1, "raman_active": false, "kinetic_energy": "H 94%", "motion": "turns H₂O groups"}, {"frequency_cm-1": 723, "symmetry": "Ag", "relative_intensity": null, "raman_active": true, "kinetic_energy": "H 87%", "motion": "turns H₂O groups"}, {"frequency_cm-1": 734, "symmetry": "Au", "relative_intensity": 5, "raman_active": false, "kinetic_energy": "H 95%", "motion": "turns H₂O groups"}, {"frequency_cm-1": 753, "symmetry": "Ag", "relative_intensity": null, "raman_active": true, "kinetic_energy": "H 91%", "motion": "turns H₂O groups"}, {"frequency_cm-1": 783, "symmetry": "Au", "relative_intensity": 3, "raman_active": false, "kinetic_energy": "H 95%", "motion": "turns H₂O groups"}, {"frequency_cm-1": 802, "symmetry": "Ag", "relative_intensity": null, "raman_active": true, "kinetic_energy": "H 94%", "motion": "turns H₂O groups"}, {"frequency_cm-1": 835, "symmetry": "Ag", "relative_intensity": null, "raman_active": true, "kinetic_energy": "H 94%", "motion": "turns H₂O groups"}, {"frequency_cm-1": 853, "symmetry": "Au", "relative_intensity": 8, "raman_active": false, "kinetic_energy": "H 93%", "motion": "turns H₂O groups"}, {"frequency_cm-1": 877, "symmetry": "Au", "relative_intensity": 7, "raman_active": false, "kinetic_energy": "H 95%", "motion": "turns H₂O groups"}, {"frequency_cm-1": 883, "symmetry": "Ag", "relative_intensity": null, "raman_active": true, "kinetic_energy": "H 95%", "motion": "turns H₂O groups"}, {"frequency_cm-1": 984, "symmetry": "Au", "relative_intensity": 0, "raman_active": false, "kinetic_energy": "O 99%", "motion": "stretches S–O symmetrically"}, {"frequency_cm-1": 984, "symmetry": "Ag", "relative_intensity": null, "raman_active": true, "kinetic_energy": "O 99%", "motion": "stretches S–O symmetrically"}, {"frequency_cm-1": 1077, "symmetry": "Au", "relative_intensity": 39, "raman_active": false, "kinetic_energy": "O 54%, S 44%", "motion": "stretches S–O antisymmetrically"}, {"frequency_cm-1": 1079, "symmetry": "Ag", "relative_intensity": null, "raman_active": true, "kinetic_energy": "O 54%, S 44%", "motion": "stretches S–O antisymmetrically"}, {"frequency_cm-1": 1091, "symmetry": "Au", "relative_intensity": 35, "raman_active": false, "kinetic_energy": "O 54%, S 44%", "motion": "stretches S–O antisymmetrically"}, {"frequency_cm-1": 1102, "symmetry": "Ag", "relative_intensity": null, "raman_active": true, "kinetic_energy": "O 54%, S 44%", "motion": "stretches S–O antisymmetrically"}, {"frequency_cm-1": 1118, "symmetry": "Au", "relative_intensity": 34, "raman_active": false, "kinetic_energy": "O 55%, S 44%", "motion": "stretches S–O antisymmetrically"}, {"frequency_cm-1": 1152, "symmetry": "Ag", "relative_intensity": null, "raman_active": true, "kinetic_energy": "O 54%, S 44%", "motion": "stretches S–O antisymmetrically"}, {"frequency_cm-1": 1619, "symmetry": "Au", "relative_intensity": 8, "raman_active": false, "kinetic_energy": "H 93%", "motion": "bends H₂O groups"}, {"frequency_cm-1": 1629, "symmetry": "Ag", "relative_intensity": null, "raman_active": true, "kinetic_energy": "H 93%", "motion": "bends H₂O groups"}, {"frequency_cm-1": 1632, "symmetry": "Ag", "relative_intensity": null, "raman_active": true, "kinetic_energy": "H 93%", "motion": "bends H₂O groups"}, {"frequency_cm-1": 1634, "symmetry": "Au", "relative_intensity": 2, "raman_active": false, "kinetic_energy": "H 93%", "motion": "bends H₂O groups"}, {"frequency_cm-1": 1636, "symmetry": "Au", "relative_intensity": 2, "raman_active": false, "kinetic_energy": "H 93%", "motion": "bends H₂O groups"}, {"frequency_cm-1": 1642, "symmetry": "Ag", "relative_intensity": null, "raman_active": true, "kinetic_energy": "H 93%", "motion": "bends H₂O groups"}, {"frequency_cm-1": 1653, "symmetry": "Ag", "relative_intensity": null, "raman_active": true, "kinetic_energy": "H 93%", "motion": "bends H₂O groups"}, {"frequency_cm-1": 1653, "symmetry": "Au", "relative_intensity": 2, "raman_active": false, "kinetic_energy": "H 94%", "motion": "bends H₂O groups"}, {"frequency_cm-1": 1674, "symmetry": "Ag", "relative_intensity": null, "raman_active": true, "kinetic_energy": "H 93%", "motion": "bends H₂O groups"}, {"frequency_cm-1": 1678, "symmetry": "Au", "relative_intensity": 3, "raman_active": false, "kinetic_energy": "H 94%", "motion": "bends H₂O groups"}, {"frequency_cm-1": 3315, "symmetry": "Ag", "relative_intensity": null, "raman_active": true, "kinetic_energy": "H 94%", "motion": "stretches O–H"}, {"frequency_cm-1": 3320, "symmetry": "Au", "relative_intensity": 64, "raman_active": false, "kinetic_energy": "H 94%", "motion": "stretches O–H"}, {"frequency_cm-1": 3371, "symmetry": "Ag", "relative_intensity": null, "raman_active": true, "kinetic_energy": "H 95%", "motion": "stretches O–H"}, {"frequency_cm-1": 3375, "symmetry": "Au", "relative_intensity": 70, "raman_active": false, "kinetic_energy": "H 95%", "motion": "stretches O–H"}, {"frequency_cm-1": 3398, "symmetry": "Ag", "relative_intensity": null, "raman_active": true, "kinetic_energy": "H 95%", "motion": "stretches O–H"}, {"frequency_cm-1": 3409, "symmetry": "Au", "relative_intensity": 47, "raman_active": false, "kinetic_energy": "H 95%", "motion": "stretches O–H"}, {"frequency_cm-1": 3434, "symmetry": "Au", "relative_intensity": 12, "raman_active": false, "kinetic_energy": "H 95%", "motion": "stretches O–H"}, {"frequency_cm-1": 3437, "symmetry": "Ag", "relative_intensity": null, "raman_active": true, "kinetic_energy": "H 95%", "motion": "stretches O–H"}, {"frequency_cm-1": 3452, "symmetry": "Au", "relative_intensity": 100, "raman_active": false, "kinetic_energy": "H 93%", "motion": "stretches O–H"}, {"frequency_cm-1": 3455, "symmetry": "Ag", "relative_intensity": null, "raman_active": true, "kinetic_energy": "H 93%", "motion": "stretches O–H"}, {"frequency_cm-1": 3480, "symmetry": "Au", "relative_intensity": 63, "raman_active": false, "kinetic_energy": "H 93%", "motion": "stretches O–H antisymmetrically"}, {"frequency_cm-1": 3486, "symmetry": "Ag", "relative_intensity": null, "raman_active": true, "kinetic_energy": "H 93%", "motion": "stretches O–H"}, {"frequency_cm-1": 3550, "symmetry": "Ag", "relative_intensity": null, "raman_active": true, "kinetic_energy": "H 95%", "motion": "stretches O–H"}, {"frequency_cm-1": 3557, "symmetry": "Au", "relative_intensity": 47, "raman_active": false, "kinetic_energy": "H 95%", "motion": "stretches O–H"}, {"frequency_cm-1": 3569, "symmetry": "Au", "relative_intensity": 29, "raman_active": false, "kinetic_energy": "H 94%", "motion": "stretches O–H"}, {"frequency_cm-1": 3573, "symmetry": "Ag", "relative_intensity": null, "raman_active": true, "kinetic_energy": "H 94%", "motion": "stretches O–H"}, {"frequency_cm-1": 3621, "symmetry": "Au", "relative_intensity": 35, "raman_active": false, "kinetic_energy": "H 93%", "motion": "stretches O–H"}, {"frequency_cm-1": 3623, "symmetry": "Ag", "relative_intensity": null, "raman_active": true, "kinetic_energy": "H 93%", "motion": "stretches O–H"}, {"frequency_cm-1": 3702, "symmetry": "Au", "relative_intensity": 21, "raman_active": false, "kinetic_energy": "H 94%", "motion": "stretches O–H"}, {"frequency_cm-1": 3709, "symmetry": "Ag", "relative_intensity": null, "raman_active": true, "kinetic_energy": "H 94%", "motion": "stretches O–H"}]}, "structure": {"cell": {"a": 6.11, "b": 6.227, "c": 10.504, "alpha": 75.79, "beta": 82.08, "gamma": 70.4}, "sites": [["Mn", "1a", 0, 0, 0], ["Mn", "1g", 0, 0.5, 0.5], ["H", "2i", 0.0956, 0.33, 0.1046], ["H", "2i", 0.1365, 0.1398, 0.7097], ["H", "2i", 0.1774, 0.6201, 0.8754], ["H", "2i", 0.2236, 0.8036, 0.5139], ["H", "2i", 0.2551, 0.9317, 0.2964], ["H", "2i", 0.2672, 0.6126, 0.6466], ["H", "2i", 0.28, 0.12, 0.3625], ["H", "2i", 0.3693, 0.1408, 0.628], ["H", "2i", 0.3769, 0.1649, 0.8685], ["H", "2i", 0.4543, 0.8879, 0.8882], ["S", "2i", 0.3482, 0.531, 0.2122], ["O", "2i", 0.0313, 0.7295, 0.902], ["O", "2i", 0.156, 0.6969, 0.5791], ["O", "2i", 0.1758, 0.7679, 0.1776], ["O", "2i", 0.2011, 0.1771, 0.6206], ["O", "2i", 0.291, 0.4207, 0.3492], ["O", "2i", 0.324, 0.0278, 0.8981], ["O", "2i", 0.3308, 0.9526, 0.366], ["O", "2i", 0.3443, 0.3864, 0.1211], ["O", "2i", 0.4169, 0.4434, 0.7952]], "relaxed_in": "r²SCAN+U+rVV10 (U = 1.7 eV on Mn)", "starting_structure": "a measured one from the Crystallography Open Database"}, "ground_state": {"method": "r²SCAN+U+rVV10", "program": "dft", "energy_above_hull_meV_per_atom": 0, "magnetic_order": "ferromagnetic", "kind_of_order_is_decided_in_this_method": false}, "notes_on_the_results": {"notes": ["The Born charges, as means over directions and each element's atoms, are 2.34 for Mn, 0.59 for H, 3.55 for S and −1.31 for O. A line's dipole needn't follow from the mean Born charges, since their principal values run from 0.23 to 1.34 for H and from −2.51 to −0.79 for O.", "The remaining notes are on the crystal's structure and ground state.", "The magnetic order is undecided, since the lowest states are too close to rank with confidence.", "The gap depends on the order: in r²SCAN+U+rVV10 and on the same k-points, another state, with opposed spins and no net moment, has a gap that is 0.18 eV wider."]}, "run_times": {"this_property": ["r²SCAN+U+rVV10 finite-difference Γ-point phonons with their ground state (42 atoms, 32 k-points, spin-polarised): 24 min on 16 vCPUs (AMD EPYC).", "r²SCAN+U+rVV10 single point with Berry-phase polarisation, 127 runs (42 atoms, 48 k-points, spin-polarised): 17 to 62 s each on 16 vCPUs (AMD EPYC), summing to 54 min.", "HSE06 single point (42 atoms, 8 k-points, spin-polarised): 27 s on 16 vCPUs (AMD EPYC).", "HSE06 DFPT permittivity and Born charges with their ground state (42 atoms, 8 k-points, further k-points of its own for the field's response, spin-polarised): 4.4 min on 32 vCPUs (AMD EPYC).", "Together these used 23 vCPU-hours."]}}